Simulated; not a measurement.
{"formula": "NaPrO2", "space_group": "I4_1/amd", "property": "point defect", "of": {"defect": "F on O's site"}, "method": {"name": "r²SCAN supercell at one k-point, searched from several starting structures in PBEsol, corrected for its size, and set against HSE06's band edges", "program": "VASP 6.6.1, with our DFT code for the band edges and the permittivity, and pydefect 0.10.1 for the correction"}, "notes": ["Charges from +1 to −1 were calculated, in a supercell of 64 atoms whose images lie 9.6 Å apart. There, at one mean-value k-point, away from Γ, VASP relaxed twelve defect structures with PBEsol, and then, with r²SCAN, the best at each charge that the defect held. A relaxation stops, often at its first step in the second functional, once it is predicted to gain under 4 meV more in the first or 8 meV in the second, and that gain is counted. One that runs out of steps may have up to 50 meV left. The size correction (after Kumagai and Oba) uses a static permittivity of 14 to 27 by axis.", "Aligned by the mean electrostatic potential, HSE06's valence-band top lies 0.74 eV below r²SCAN's, and its conduction-band bottom 0.11 eV above r²SCAN's, whose gap is 3.89 eV with the supercell's settings. The 4f electrons of Pr are held in the core, so any band edge, level or trapping that they would bring is left out. Unless it is said below, a deep level stays put while those edges move, so its depth changes by that edge's shift.", "The competing phases have Pr only as trivalent, so a real phase with another valence could raise the defect's least cost.", "The remaining notes are on the crystal's structure and ground state.", "Pr is calculated as trivalent, with its 4f electrons held in the core, so their moment and levels are left out. Its PAW file is pslibrary's, regenerated with an added f projector that was set by agreement with VASP.", "Pr's filled 4f level can really lie above the anions' bands, and narrow the gap greatly.", "The gap in r²SCAN is usually too narrow, unless a real 4f level lies inside it."], "caution": "Some of these results are doubtful; see the notes after them.", "values": {"host_band_gap_eV": 4.74, "stable_charges": [1, 0], "further_charges_may_be_stable": true, "transition_levels": [{"charges": "+1/0", "above_valence_band_eV": null, "below_conduction_band_eV": null}], "formation_energy_with_fermi_level_at_valence_band_top_eV": {"+1": -2.81, "0": null, "-1": 6.83}, "formation_energy_with_fermi_level_in_mid_gap_eV": -0.44, "growth_for_these_energies": {"favours_the_defect": "most", "chemical_potentials_from_elements_at_0_K_eV": {"F": -5.9, "O": -4.78}, "in_equilibrium_with": ["elemental Na", "solid Pr₂O₃ from the Materials Project", "solid NaF from the Materials Project"]}}, "structure": {"origin_choice": 2, "cell": {"a": 4.784, "c": 11.135}, "sites": [["Na", "4a", 0, 0.75, 0.125], ["Pr", "4b", 0, 0.25, 0.375], ["O", "8e", 0, 0.25, 0.156]], "relaxed_in": "r²SCAN", "starting_structure": "a calculated one from the Materials Project"}, "ground_state": {"method": "r²SCAN", "program": "our DFT code", "energy_above_hull_meV_per_atom": 0, "magnetic_order_without_4f_moments": "none"}, "notes_on_the_results": {"notes": ["The level (+1/0) isn't settled: at a charge of 0, the search for a trapped electron found only one that has at most a quarter of its orbital on any one atom, and whose depth this method can't give. It isn't known whether the defect can turn negative.", "At a charge of +1, it has 2 Na at 2.46 to 2.50 Å and 3 Pr at 2.52 to 2.61 Å, where O had 2 Na at 2.42 Å and 3 Pr at 2.42 Å.", "At a charge of −1 it or the atoms near it can rearrange, but the best such structure that was found misses being stable by 0.18 eV where it comes nearest: it has 2 Na at 2.11 to 2.40 Å and 2 Pr at 2.53 Å, where O had 2 Na at 2.42 Å and 3 Pr at 2.42 Å (of which 1 Na is now 2.66 Å away and 1 Pr is now 3.98 Å away), and lies 1.4 Å off the site.", "These further numbers aren't settled. A state at a charge of 0 isn't counted, since a carrier might trap itself more deeply. If it is counted, then by r²SCAN's own states, at +1, 0 and −1, (+1/0) lies 0.07 eV inside the conduction band. At a charge of 0 the search for a trapped electron found one that is bound by 0.25 eV, but only 14% of it lies on its leading atom. The distortion that traps the electron costs 1.11 eV, so that its light would peak at 3.37 eV.", "These numbers aren't settled, and are only for information. With the Fermi level at the valence-band top, the formation energy came out at 1.91 eV or less at a charge of 0. A bound isn't a run's energy, but that of the next charge with a weakly bound carrier added.", "F₂ and O₂ are taken as no richer than at 1000 K and 1 bar, and all else is at 0 K. With the Fermi level less than 2.81 eV above the valence-band top its energy is below zero, so it would form until it had pushed the Fermi level back.", "Only the nearest neighbours are listed, so longer bonds may be left out. HSE06 often makes so wide a gap too narrow, by a few tenths of an eV or, in the widest, by over 2 eV, so levels may lie further from one edge or both than is given, and one just inside the true gap may be missed. The edges' error also passes into the formation energies of charged states, and of those with a shallow or localised carrier.", "The remaining notes are on the crystal's structure and ground state.", "Learned potentials relaxed some other structures of this formula and put them higher, and DFT didn't calculate them, so one may still be lower."], "on_the_method": {"known_error": "Twenty donors' levels were 0.15 eV from measured ones on average, but the seven deeper than 0.1 eV were 0.4 off and the worst 1.4; formation energies were 0.5 eV off for Schottky and Frenkel pairs, nearly all in halides, and a like calculation of neutral oxygen vacancies was 0.8 eV off."}}, "run_times": {"this_property": ["Our DFT code, r²SCAN single point (8 atoms, 75 k-points): 6 s on 4 vCPUs (Intel Xeon).", "Our DFT code, HSE06 single point with band energies (8 atoms, 75 k-points, bands at 2 k-points): 24 s on 16 vCPUs (AMD EPYC).", "Our DFT code, r²SCAN single point with band energies (8 atoms, 147 k-points, bands at 4 k-points): 8 s on 4 vCPUs (Intel Xeon).", "Our DFT code, r²SCAN DFPT Γ-point phonons, permittivity and Born charges with their ground state (8 atoms, 75 k-points, 144-point k-mesh for the field's response in a reduced basis, 384-point k-mesh for the sum of the electric susceptibility): 3.3 min on 4 vCPUs (AMD EPYC).", "pydefect, finite-size charge corrections, 18 runs: 2 to 4 s each on 4 vCPUs (Intel Xeon), summing to 46 s.", "Its runs, timed or not, include those on the perfect crystal, and any on an element, but not those behind its hull of competing phases."]}}